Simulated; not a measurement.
{"formula": "MgMn5Br12", "space_group": "C2/m", "property": "orbital make-up of the electronic states", "method": {"name": "r²SCAN+U+rVV10 (U = 1.7 eV on Mn), with Löwdin's projections of the states", "program": "our DFT code", "known_error": "In our tests on eleven compounds of Cr to Ni, VASP's U, which acts on other orbitals than our DFT code's, gave the d states 1 to 9 points more of the valence edge, in one made the lowest empty state another band's, and moved the d states' centre up by up to 0.4 eV and the anion's p down by up to 0.6 in the five where those were compared, while another choice of orbitals often changes a share by 10 to 60% of itself."}, "notes": ["Our DFT code projects the states on free atoms' orbitals, made orthogonal by Löwdin's method, and our own script averages over energy, so counts and shares are approximate.", "A shell's centre is the mean energy of the middle 80% of its filled states, over all its element's atoms, and its marks are the means around their 10% and 90% points. Its count includes its share of the bonds, so a formally empty shell has one too.", "Energies are from the valence-band top, and states are counted down to −12 eV, or −17 for Br 4p. A shell may have gaps between its marks, so its centre is a mean and needn't be a level. Weight in a distant band can pull a mark far out, and the centre too.", "The U lowers the filled states of the shell that it acts on and raises the empty ones, so these figures depend on its size.", "The shares of the highest filled and the lowest empty state are means over any states that are degenerate with them. Those within 0.3 eV can differ, since a flatter band nearby can outweigh that state.", "The rest of the states lies in shells that aren't named, such as most elements' outer s, or in no orbital, as between the atoms. Most metals' empty p shells aren't projected on, so their neighbours' counts and shares take in part of that weight.", "These states are calculated without spin–orbit coupling, which would split Br 4p.", "The remaining notes are on the crystal's structure and ground state.", "In our tests on five chlorides and bromides, the gap in r²SCAN with a U was up to 1.5 eV too narrow.", "r²SCAN+U+rVV10 can choose the wrong magnetic order, or give one to a crystal that really has none."], "caution": "The crystal's structure or ground state is in some doubt; see the notes after the results.", "values": {"filled_shells": {"Mn 3d": {"electrons_per_atom": 5.2, "centre_eV": -3.3, "lower_mark_eV": -4.3, "upper_mark_eV": -1.2}, "Br 4p": {"electrons_per_atom": 5.6, "centre_eV": -2.27, "lower_mark_eV": -4.0, "upper_mark_eV": -0.7}}, "shares_within_0.3_eV_of_the_valence_band_top_percent": {"Br 4p": 77, "Mn 3d": 22, "the rest": 1}, "shares_within_0.3_eV_of_the_conduction_band_bottom_percent": {"Mn 3d": 87, "Br 4p": 2, "the rest": 12}, "shares_of_the_highest_filled_state_percent": {"Br 4p": 78, "Mn 3d": 22}, "shares_of_the_lowest_empty_state_percent": {"Mn 3d": 85, "Br 4p": 1, "the rest": 13}, "other_spins_edge_below_the_valence_band_top_eV": 0.14, "other_spins_edge_above_the_conduction_band_bottom_eV": 0.22, "top_and_bottom_have_opposite_spins": true}, "structure": {"cell": {"a": 6.678, "b": 11.568, "c": 12.71, "beta": 100.08}, "sites": [["Mg", "2a", 0, 0, 0], ["Mn", "2d", 0, 0.5, 0.5], ["Mn", "4g", 0, 0.3333, 0], ["Mn", "4h", 0, 0.1667, 0.5], ["Br", "4i", 0.2072, 0, 0.6214], ["Br", "4i", 0.3709, 0, 0.1206], ["Br", "8j", 0.1252, 0.1654, 0.8794], ["Br", "8j", 0.2071, 0.3333, 0.6214]], "relaxed_in": "r²SCAN+U+rVV10 (U = 1.7 eV on Mn)", "starting_structure": "a guess, made by putting other elements into another crystal's structure, and relaxing or resizing it with learned potentials"}, "ground_state": {"method": "r²SCAN+U+rVV10", "program": "our DFT code", "energy_above_hull_meV_per_atom": 0, "magnetic_order": "ferrimagnetic", "kind_of_order_is_decided_in_this_method": false}, "notes_on_the_results": {"notes": ["The remaining notes are on the crystal's structure and ground state.", "The magnetic order is undecided, since the lowest states are too close to rank with confidence.", "The gap depends on the order: in r²SCAN+U+rVV10 and on the same k-points, another state, with opposed spins and no net moment, has a gap that is 0.38 eV wider."]}, "run_times": {"this_property": ["Our DFT code, r²SCAN+U+rVV10 single point with density of states (18 atoms, 75 k-points, 500-point k-mesh for the density of states, spin-polarised): 2.3 min on 16 vCPUs (Intel Xeon)."]}}